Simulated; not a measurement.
{"formula": "Cs3AmF8", "space_group": "I4/mmm", "property": "magnetic ground state among collinear orders", "method": {"name": "r²SCAN", "program": "dft", "known_error": "On compounds of Ce, Yb and the actinides in our tests, it told rightly whether a magnet has a net moment or is an antiferromagnet in 29 of 41, and gave moments to 30 of 43 that have no magnetic order."}, "notes": ["The moments are spins alone, and a site's is that within a sphere whose radius is about 0.4 of its atom's shortest bond.", "The values with spin–orbit coupling rest on a further run, with no atom moved and the spins started along c. All the others leave it out.", "Nearly all the compounds of Am from which the hull is built are copies of like elements' compounds, so a missing competing phase is likelier than usual.", "A partly filled 5f shell has several states in r²SCAN, and a calculation can end in one that is up to 0.1 eV per atom above the lowest, with another gap and another ranking of the magnetic orders. In our tests against measurement, r²SCAN bound trivalent americium too weakly, by about 0.8 eV for each Am atom, and tetravalent by 0.4. So it can make americium divalent where it really isn't.", "The moments on americium are the spins alone, without the orbital moment, which opposes the spin and is usually as large or larger. The real moments on americium, and their order, may be quite different, or they may vanish.", "r²SCAN puts the filled 5f levels of americium too high and the empty ones too low, so the real gap may be much wider than r²SCAN's, as it was by 1.5 to 2 eV in our tests of three dioxides."], "caution": "Some of these results are doubtful; see the notes after them.", "values": {"magnetic_order": "ferromagnetic", "kind_of_order_is_decided_in_this_method": false, "net_moment_μB_per_formula_unit": 4.0, "magnetisation_T": 0.18, "site_moments_μB": {"Am": 3.82}, "with_spin_orbit": {"sizes_of_spin_moments_μB": {"Am": 3.59}, "net_spin_moment_μB_per_formula_unit": 3.83}, "without_it_on_the_same_k_points": {"sizes_of_spin_moments_μB": {"Am": 3.82}, "net_spin_moment_μB_per_formula_unit": 4.0}, "list_of_orders": [{"order": "spins opposed in all of the Am–Am pairs at 6.41 Å and half at 7.83 Å", "energy_meV_per_magnetic_atom": 0.0}, {"order": "parallel spins", "energy_meV_per_magnetic_atom": 0}, {"order": "spins opposed in none of the Am–Am pairs at 6.41 Å and all at 7.83 Å", "energy_meV_per_magnetic_atom": 0.0}, {"order": "spins opposed in half of the Am–Am pairs at 6.41 Å and half at 7.83 Å", "energy_meV_per_magnetic_atom": 0.1}]}, "structure": {"cell": {"a": 6.411, "c": 12.767}, "sites": [["Cs", "2a", 0, 0, 0], ["Cs", "4d", 0, 0.5, 0.25], ["Am", "2b", 0, 0, 0.5], ["F", "16m", 0.1951, 0.1951, 0.3994]], "relaxed_in": "r²SCAN", "starting_structure": "a guess, made by putting other elements into another crystal's structure, with its cell estimated from like compounds, by learned potentials and a fit to DFT's volumes"}, "ground_state": {"method": "r²SCAN", "program": "dft", "energy_above_hull_meV_per_atom": 0}, "notes_on_the_results": {"notes": ["By their coarse meshes of k-points, the list's energies can be several meV off.", "The lowest orders that were compared lie within 1 meV per magnetic atom of each other, so in this method the crystal would order only below about 10 K, if at all, unless other pairs of spins couple more strongly.", "The magnetic order is undecided, since the lowest states are too close to rank with confidence. One of them has opposed spins and no net moment, and the values are for another.", "This is the lowest state found from four collinear starts. The list's distances and energies, per Am, are from rougher runs with fewer k-points, on the structure relaxed from parallel spins. With the full k-points, and relaxed only where that promised a gain, the best other state lies 0.1 meV per Am higher. In the rougher runs, an opposed order at +0.1 meV per Am has a gap in r²SCAN that is 0.05 eV wider than parallel spins'."]}}